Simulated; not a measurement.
{"formula": "Rb2Pu2O7", "space_group": "P2_1/c", "property": "Bader charges", "method": {"name": "r²SCAN+U (U = 1 eV on Pu), with Bader's analysis of the density", "program": "our DFT code", "known_error": "In our tests on over 100 crystals, our DFT code's and VASP's mean charges of an element differed by 0.01 e in the median, and by about 0.3 e at most, in perchlorates, where our DFT code's match a calculation with all the electrons."}, "notes": ["Sites are numbered by element in the order of the structure's list, and are given only where an element's atoms differ by 0.05 e or more.", "A Bader charge is not an oxidation state: in a salt it's usually smaller, and in an alloy it also counts how the atoms share the space.", "Our own script averages the atoms' charges, and gives any maximum of the density on a bond between two like atoms of a non-metal or metalloid to those atoms.", "The values leave out spin–orbit coupling.", "The remaining notes are on the crystal's structure and ground state.", "r²SCAN+U can choose the wrong magnetic order, or give one to a crystal that really has none."], "caution": "The crystal's structure or ground state is in some doubt; see the notes after the results.", "values": {"mean_charges_e": {"Rb": 0.89, "Pu": 2.72, "O": -1.03}, "charges_of_unlike_sites_e": {"O1": -1.13, "O2": -1.16, "O3": -0.95, "O4": -0.94}, "mean_basin_volumes_Å3": {"Rb": 25.0, "Pu": 14.6, "O": 15.8}}, "structure": {"cell": {"a": 7.203, "b": 8.005, "c": 6.981, "beta": 108.99}, "sites": [["Rb", "4e", 0.4969, 0.1262, 0.2207], ["Pu", "4e", 0.0113, 0.6182, 0.7805], ["O", "2a", 0, 0, 0], ["O", "4e", 0.0296, 0.6417, 0.1133], ["O", "4e", 0.2554, 0.1361, 0.8084], ["O", "4e", 0.2785, 0.6053, 0.8699]], "relaxed_in": "r²SCAN+U (U = 1 eV on Pu)", "starting_structure": "a guess, made by putting other elements into another crystal's structure, and relaxing or resizing it with learned potentials"}, "ground_state": {"method": "r²SCAN+U", "program": "our DFT code", "energy_above_hull_meV_per_atom": 17, "magnetic_order": "antiferromagnetic"}, "notes_on_the_results": {"notes": ["The remaining notes are on the crystal's structure and ground state.", "The crystal lies 17 meV per atom above another structure of this formula, one built by analogy with a form of Rb₂U₂O₇, in space group P-1.", "The ground state's moments on plutonium are the spins alone, without the orbital moments that spin–orbit coupling brings. The real moments on plutonium, and their order, may be quite different, or they may vanish."]}, "run_times": {"this_property": ["Our DFT code, r²SCAN+U single point with Bader charges (44 atoms, 60 k-points, spin-polarised): 7.3 min on 16 vCPUs (Intel Xeon)."]}}